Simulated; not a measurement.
{"formula": "NaPdHg", "space_group": "Imma", "property": "plasma frequency and Fermi velocity", "method": {"name": "r²SCAN", "program": "The DFT code and BoltzTraP2 26.3.1", "known_error": "In our tests on 28 metals, its plasma frequencies missed the measured ones by 13% in the median and were mostly too high, most of all in the magnets Fe and FeSn, at 1.7 and 2.6 times the measured."}, "notes": ["BoltzTraP2 interpolated the bands from 729 irreducible k-points. The sums over the Fermi surface are at 300 K, without spin–orbit coupling. The plasma frequency is Drude's, unscreened. All electrons are taken to have one mean free path λ, which isn't calculated. Correlations that make electrons heavier are left out."], "values": {"plasma_frequency_eV": 5.2, "rms_fermi_velocity_1e5_m_per_s": 9.17, "resistivity_times_mean_free_path_1e-16_ohm_m2": 17.1, "lowest_plasma_frequency_eV": 4.69, "highest_plasma_frequency_eV": 5.48, "resistivity_times_mean_free_path_along_best_axis_1e-16_ohm_m2": 15.9, "resistivity_times_mean_free_path_along_worst_axis_1e-16_ohm_m2": 19.6}, "structure": {"cell": {"a": 5.6, "b": 5.911, "c": 7.484}, "sites": [["Na", "4e", 0, 0.25, 0.6108], ["Pd", "4c", 0.25, 0.25, 0.25], ["Hg", "4a", 0, 0, 0]], "relaxed_in": "r²SCAN", "starting_structure": "a calculated one from the Alexandria database"}, "ground_state": {"method": "r²SCAN", "program": "dft", "energy_above_hull_meV_per_atom": 0, "magnetic_order": "none"}, "notes_on_the_results": {"notes": ["The plasma frequency is 5.48 eV along b, 5.38 along c and 4.69 along a, with a root mean square of 5.20. On their own k-mesh, these sums have 0.25 states per eV and atom at the Fermi level.", "The resistivity times λ is 15.9 × 10⁻¹⁶ Ω m² along b, 16.3 along c and 19.6 along a, with a harmonic mean of 17.1."]}, "run_times": {"this_property": ["r²SCAN single point with band energies (6 atoms, 7×7×7 k-mesh, bands at 102 k-points): 18 s on 4 vCPUs (Intel Xeon).", "r²SCAN single point with band energies, 4 runs (6 atoms, 7×7×7 k-mesh): from 8 s (bands at 280 k-points) to 16 s (bands at 320 k-points) on 16 vCPUs (Intel Xeon), summing to 49 s.", "BoltzTraP2, band interpolation and Boltzmann transport, 3 runs (6 atoms, 4 bands): from 10 s (280 irreducible k-points) to 12 s (102 irreducible k-points) on 4 vCPUs (AMD EPYC), summing to 33 s.", "Together these used 16 vCPU-minutes."]}}